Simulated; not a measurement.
{"formula": "CaI2", "space_group": "P-3m1", "property": "relaxed structure and ground state", "method": {"name": "r²SCAN+D3", "program": "dft", "in_general": "The crystal is relaxed with density functional theory in a plane-wave PAW code, using r²SCAN+D3, with spin. That is r²SCAN, a meta-GGA functional, with the D3(BJ) correction for dispersion forces. DFT starts from a learned potential's guess (PET-MAD or PET-OMat) where that lies near the starting structure, and from the starting structure too where the guess goes far. A few collinear magnetic orders are tried wherever a moment survives, and the relaxation keeps the starting symmetry unless such an order lowers it. All this is at 0 K, for perfectly ordered crystals, without zero-point energy, spin–orbit coupling or a Hubbard U. D3 adds an attraction between pairs of atoms, whose strength goes by their elements and their numbers of neighbours. It is used with Becke–Johnson damping and without its three-body term. D4 has one, but its pair terms differ too, since they depend on charges and have other fitted numbers. In the binding between layers, chains or molecules, that difference outweighed the triples in about half of 38 crystals that we compared. For some elements the pairs' strength can change abruptly with the number of neighbours, which put steps of up to 75 meV per atom in the energies of their measured crystals as we scaled the cells. Such steps turned up with Cr, Mn, Fe, Co, Ni, Ge, Mo, Tc, Ru, Pd, In, Sn, W, Re, Tl and Pb, though seldom with some of them.", "caveats": ["Spin–orbit coupling, which is left out, may narrow this gap. In our tests on 207 iodides, pooled over methods from PBE and r²SCAN to hybrids and G₀W₀, it took 0.2 eV off the gap in the median, and up to 0.5."]}, "structure": {"cell": {"a": 4.475, "c": 7}, "sites": [["Ca", "1a", 0, 0, 0], ["I", "2d", "1/3", "2/3", 0.2527]], "relaxed_in": "r²SCAN+D3", "starting_structure": "a calculated one from the Materials Project", "before_relaxation": {"space_group": "P-3m1", "cell": {"a": 4.529, "c": 7.21}, "sites": [["Ca", "1a", 0, 0, 0], ["I", "2d", "1/3", "2/3", 0.2443]]}}, "values": {"volume_Å3_per_atom": 40.47, "density_g_per_cm3": 4.02, "formation_energy_eV_per_atom": -1.868, "band_gap_eV": 3.97, "least_direct_gap_eV": 4.71, "magnetic_order": "none"}, "measured": ["Measured at an unlisted temperature: a = 4.480 Å and c = 6.960 Å (Wyckoff, Crystal Structures, volume 1, 1963; COD 9009097). The relaxed volume is 0.3% larger. Only the cell is compared, since that entry's coordinates are uncertain."], "notes_on_the_results": {"notes": ["Relaxed CaI₂: space group P-3m1, 3 atoms in the primitive cell, 40.47 Å³ per atom, 4.02 g/cm³", "Neighbours: Ca has 6 I at 3.13 Å [CaI₆ octahedron]. I has 3 Ca at 3.13 Å.", "The strongest bonds, judged by their lengths, form layers, and the shortest contact between those is I–I at 4.32 Å.", "Formation energy: −1.868 eV per atom, from fcc Ca (space group Fm-3m) and solid I₂ (space group Cmce).", "Magnetism: no moments survive from a start with parallel spins.", "Band gap (r²SCAN+D3): 3.97 eV, indirect, from Γ to M. The least direct gap is 4.71 eV, at a point near k = (0, 0.33, 0.17). Spin–orbit coupling, which is left out, may narrow this gap. In our tests on 207 iodides, pooled over methods from PBE and r²SCAN to hybrids and G₀W₀, it took 0.2 eV off the gap in the median, and up to 0.5. Here k is in the reciprocal axes of the conventional cell."]}, "run_times": {"this_calculation": ["r²SCAN+D3 single point (3 atoms, 100 k-points, spin-polarised): 5 s on 4 vCPUs (AMD EPYC).", "r²SCAN+D3 relaxation, 2 runs (3 atoms): 10 s (100 k-points, 7 steps) and 11 s (450 k-points, 3 steps) on 4 vCPUs (AMD EPYC).", "r²SCAN+D3 single point with band energies, 2 runs (3 atoms, 100 k-points): 2 s (bands at 34 k-points) and 5 s (bands at 69 k-points) on 4 vCPUs.", "s-dftd3, D3 dispersion energies at several volumes (3 atoms): 1 s on 4 vCPUs (AMD EPYC).", "Together these used 2.3 vCPU-minutes."]}}